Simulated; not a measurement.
{"material": "amorphous Ti₀.₆Ta₀.₄O₁.₈₉N₀.₂₁ on GaN", "family": "amorphous insulators on GaN and silicon carbide", "design": {"channel": "GaN", "host": "Ti", "guest": "Ta", "share": 0.4, "nitrogen": 0.1}, "what": "one periodic stack of amorphous Ti₀.₆Ta₀.₄O₁.₈₉N₀.₂₁ and GaN(0001), with two interfaces", "formula": "Ga120Ta14Ti21H18N128O74", "method": "Quenched from the melt with the learned potential PET-MAD, and partly relaxed in r²SCAN with the channel's inner planes held. The barriers use this stack's line-up, HSE06 edges for the channel, and dielectric-dependent PBE0 edges for the vibrating glass. The channel is two mirrored halves, whose backs are capped with hydrogen and face each other across a gap.", "check_against_measurements": {"summary": "Barriers for holes were compared with 18 photoemission values from three groups, mostly of simple oxides on GaN. A change of insulator within one group's values was 0.63 eV off, against 1.03 eV for predicting no change, but among the metal oxides alone it was hardly better than predicting no change. Barriers for electrons failed the same check (1.6 eV off, no better than no change), and oxynitrides, the interface's own dipole and the other properties are unchecked.", "properties": {"barrier for holes": {"bar": "missed, with an error in a change of 0.63 eV, where 0.5 was allowed and predicting no change gives 1.03", "least_change_taken_as_resolved": "0.65 eV"}}, "failed": {"barrier for electrons": "an error in a change of 1.63 eV, against a bar of 0.50 and 1.60 for predicting no change"}}, "known_limit": "Against 12 measured cases on GaN and SiC, ten of this method's conduction edges were within about 0.8 eV, as often high as low. MgO's was about 3 eV too low, and that of an oxide of Al and Ti 1.5 eV too high. So a change in the barrier for electrons between insulators was no better than predicting none.", "caveats": ["By our own rule, a cell is partly crystallised if its cations' strongest Bragg peak is over half a perfect crystal's. Glassy ones have 0.15 to 0.4 of it, and some lie between.", "The hybrid's gaps of these glasses can miss those of real films by about 2 eV either way. Silica's is 9.9 eV against a measured 8.9 (Afanas'ev and Stesmans, 2000), and MgO's barriers on GaN are 2.3 eV for holes and 0.1 for electrons, against a measured 1.2 and 2.8 (Supardan and colleagues, 2019)."], "against_photoemission": "This very pair wasn't compared. In the check's TiO₂ on GaN, the insulator's conduction edge over the channel's valence edge is 0.53 eV above one group's measured value, and the barrier for holes is 0.34 eV above one group's measured value. Nitrogen moves the valence edge, and this design may miss by another amount.", "quench_ps": 13.8, "partly_crystallised": false, "strongest_bragg_peak_of_the_cations": 0.297, "barriers_ev": {"electrons": 0.563, "holes": 0.639}, "r2scan_gap_at_one_k_point_ev": 1.984, "largest_force_left_ev_angstrom": 0.065, "structure_from_learned_potential": {"lattice_angstrom": [[9.567, 5.524, 0.0], [-9.567, 5.524, 0.0], [0.0, 0.0, 47.82]], "sites_fractional": [["Ga", 0.9971, 0.5013, 0.5848], ["Ga", 0.1639, 0.8346, 0.5844], ["Ga", 0.9935, 0.0036, 0.5863], ["Ga", 0.164, 0.3343, 0.5849], ["Ga", 0.3313, 0.6723, 0.5867], ["Ga", 0.3214, 0.1631, 0.5875], ["Ga", 0.4968, 0.499, 0.5882], ["Ga", 0.6595, 0.8368, 0.5851], ["Ga", 0.4967, 0.0043, 0.5865], ["Ga", 0.6635, 0.3347, 0.5899], ["Ga", 0.8336, 0.6721, 0.5893], ["Ga", 0.8301, 0.1693, 0.5849], ["N", 0.1631, 0.6657, 0.5724], ["N", 0.3306, 0.0033, 0.5729], ["N", 0.1605, 0.1676, 0.5721], ["N", 0.3329, 0.5038, 0.5743], ["N", 0.4949, 0.8377, 0.572], ["N", 0.4943, 0.3296, 0.5749], ["N", 0.6643, 0.6685, 0.575], ["N", 0.8278, 0.0016, 0.5721], ["N", 0.6641, 0.1715, 0.5735], ["N", 0.8282, 0.5027, 0.5744], ["N", 0.9958, 0.8368, 0.5736], ["N", 0.9974, 0.3352, 0.5721], ["Ga", 0.1667, 0.6662, 0.532], ["Ga", 0.3336, 0.001, 0.5324], ["Ga", 0.1661, 0.1664, 0.532], ["Ga", 0.334, 0.5009, 0.5329], ["Ga", 0.4993, 0.8342, 0.532], ["Ga", 0.4994, 0.3323, 0.5335], ["Ga", 0.6667, 0.6666, 0.5333], ["Ga", 0.833, 0.0003, 0.5319], ["Ga", 0.6661, 0.1677, 0.5327], ["Ga", 0.8318, 0.5001, 0.5332], ["Ga", 0.9986, 0.8334, 0.5327], ["Ga", 0.9997, 0.3334, 0.5318], ["N", 0.0, 0.5, 0.519], ["N", 0.1667, 0.8333, 0.519], ["N", 0.0, 0.0, 0.519], ["N", 0.1667, 0.3333, 0.519], ["N", 0.3333, 0.6667, 0.519], ["N", 0.3333, 0.1667, 0.519], ["N", 0.5, 0.5, 0.519], ["N", 0.6667, 0.8333, 0.519], ["N", 0.5, 0.0, 0.519], ["N", 0.6667, 0.3333, 0.519], ["N", 0.8333, 0.6667, 0.519], ["N", 0.8333, 0.1667, 0.519], ["Ga", 0.0, 0.5, 0.4781], ["Ga", 0.1667, 0.8333, 0.4781], ["Ga", 0.0, 0.0, 0.4781], ["Ga", 0.1667, 0.3333, 0.4781], ["Ga", 0.3333, 0.6667, 0.4781], ["Ga", 0.3333, 0.1667, 0.4781], ["Ga", 0.5, 0.5, 0.4781], ["Ga", 0.6667, 0.8333, 0.4781], ["Ga", 0.5, 0.0, 0.4781], ["Ga", 0.6667, 0.3333, 0.4781], ["Ga", 0.8333, 0.6667, 0.4781], ["Ga", 0.8333, 0.1667, 0.4781], ["N", 0.1667, 0.6667, 0.4647], ["N", 0.3333, 1.0, 0.4647], ["N", 0.1667, 0.1667, 0.4647], ["N", 0.3333, 0.5, 0.4647], ["N", 0.5, 0.8333, 0.4647], ["N", 0.5, 0.3333, 0.4647], ["N", 0.6667, 0.6667, 0.4647], ["N", 0.8333, 1.0, 0.4647], ["N", 0.6667, 0.1667, 0.4647], ["N", 0.8333, 0.5, 0.4647], ["N", 0.0, 0.8333, 0.4647], ["N", 1.0, 0.3333, 0.4647], ["Ga", 0.1667, 0.6667, 0.4238], ["Ga", 0.3333, 1.0, 0.4238], ["Ga", 0.1667, 0.1667, 0.4238], ["Ga", 0.3333, 0.5, 0.4238], ["Ga", 0.5, 0.8333, 0.4238], ["Ga", 0.5, 0.3333, 0.4238], ["Ga", 0.6667, 0.6667, 0.4238], ["Ga", 0.8333, 1.0, 0.4238], ["Ga", 0.6667, 0.1667, 0.4238], ["Ga", 0.8333, 0.5, 0.4238], ["Ga", 0.0, 0.8333, 0.4238], ["Ga", 1.0, 0.3333, 0.4238], ["N", 0.0, 0.5, 0.4104], ["N", 0.1667, 0.8333, 0.4104], ["N", 0.0, 0.0, 0.4104], ["N", 0.1667, 0.3333, 0.4104], ["N", 0.3333, 0.6667, 0.4104], ["N", 0.3333, 0.1667, 0.4104], ["N", 0.5, 0.5, 0.4104], ["N", 0.6667, 0.8333, 0.4104], ["N", 0.5, 0.0, 0.4104], ["N", 0.6667, 0.3333, 0.4104], ["N", 0.8333, 0.6667, 0.4104], ["N", 0.8333, 0.1667, 0.4104], ["Ga", 0.0, 0.5, 0.3695], ["Ga", 0.1667, 0.8333, 0.3695], ["Ga", 0.0, 0.0, 0.3695], ["Ga", 0.1667, 0.3333, 0.3695], ["Ga", 0.3333, 0.6667, 0.3695], ["Ga", 0.3333, 0.1667, 0.3695], ["Ga", 0.5, 0.5, 0.3695], ["Ga", 0.6667, 0.8333, 0.3695], ["Ga", 0.5, 0.0, 0.3695], ["Ga", 0.6667, 0.3333, 0.3695], ["Ga", 0.8333, 0.6667, 0.3695], ["Ga", 0.8333, 0.1667, 0.3695], ["N", 0.1667, 0.6667, 0.3561], ["N", 0.3333, 1.0, 0.3561], ["N", 0.1667, 0.1667, 0.3561], ["N", 0.3333, 0.5, 0.3561], ["N", 0.5, 0.8333, 0.3561], ["N", 0.5, 0.3333, 0.3561], ["N", 0.6667, 0.6667, 0.3561], ["N", 0.8333, 1.0, 0.3561], ["N", 0.6667, 0.1667, 0.3561], ["N", 0.8333, 0.5, 0.3561], ["N", 0.0, 0.8333, 0.3561], ["N", 1.0, 0.3333, 0.3561], ["H", 0.3333, 1.0, 0.3348], ["H", 0.1667, 0.1667, 0.3348], ["H", 0.3333, 0.5, 0.3348], ["H", 0.5, 0.8333, 0.3348], ["H", 0.6667, 0.6667, 0.3348], ["H", 0.6667, 0.1667, 0.3348], ["H", 0.8333, 0.5, 0.3348], ["H", 0.0, 0.8333, 0.3348], ["H", 1.0, 0.3333, 0.3348], ["Ga", 0.0026, 0.506, 0.9991], ["Ga", 0.1697, 0.8379, 0.0027], ["Ga", 0.0015, 0.0057, 0.0006], ["Ga", 0.1688, 0.3369, 0.9997], ["Ga", 0.3307, 0.6641, 0.0002], ["Ga", 0.3363, 0.1693, 0.0002], ["Ga", 0.5032, 0.502, 0.0015], ["Ga", 0.6687, 0.8335, 0.0021], ["Ga", 0.5029, 0.9997, 0.0002], ["Ga", 0.6703, 0.3362, 0.0008], ["Ga", 0.8375, 0.6724, 0.0005], ["Ga", 0.8354, 0.1753, 0.9988], ["N", 0.167, 0.6687, 0.0141], ["N", 0.3389, 0.0036, 0.0134], ["N", 0.1698, 0.1701, 0.0133], ["N", 0.3353, 0.5003, 0.0136], ["N", 0.4984, 0.8301, 0.0135], ["N", 0.5039, 0.3346, 0.0143], ["N", 0.6706, 0.6686, 0.0142], ["N", 0.8331, 0.0065, 0.0132], ["N", 0.668, 0.1686, 0.0132], ["N", 0.8358, 0.5045, 0.0132], ["N", 0.0022, 0.8399, 0.0142], ["N", 0.0021, 0.3393, 0.0132], ["Ga", 0.1664, 0.6661, 0.0546], ["Ga", 0.3347, 0.0011, 0.0544], ["Ga", 0.1674, 0.1674, 0.0541], ["Ga", 0.3333, 0.4997, 0.0543], ["Ga", 0.4992, 0.8325, 0.0544], ["Ga", 0.5006, 0.3332, 0.0546], ["Ga", 0.6673, 0.6666, 0.0548], ["Ga", 0.8336, 0.0016, 0.0542], ["Ga", 0.6673, 0.1669, 0.0541], ["Ga", 0.834, 0.5006, 0.0542], ["Ga", 1.0, 0.8343, 0.0547], ["Ga", 0.0002, 0.3342, 0.0539], ["N", 0.0, 0.5, 0.0677], ["N", 0.1667, 0.8333, 0.0677], ["N", 0.0, 0.0, 0.0677], ["N", 0.1667, 0.3333, 0.0677], ["N", 0.3333, 0.6667, 0.0677], ["N", 0.3333, 0.1667, 0.0677], ["N", 0.5, 0.5, 0.0677], ["N", 0.6667, 0.8333, 0.0677], ["N", 0.5, 0.0, 0.0677], ["N", 0.6667, 0.3333, 0.0677], ["N", 0.8333, 0.6667, 0.0677], ["N", 0.8333, 0.1667, 0.0677], ["Ga", 0.0, 0.5, 0.1086], ["Ga", 0.1667, 0.8333, 0.1086], ["Ga", 0.0, 0.0, 0.1086], ["Ga", 0.1667, 0.3333, 0.1086], ["Ga", 0.3333, 0.6667, 0.1086], ["Ga", 0.3333, 0.1667, 0.1086], ["Ga", 0.5, 0.5, 0.1086], ["Ga", 0.6667, 0.8333, 0.1086], ["Ga", 0.5, 0.0, 0.1086], ["Ga", 0.6667, 0.3333, 0.1086], ["Ga", 0.8333, 0.6667, 0.1086], ["Ga", 0.8333, 0.1667, 0.1086], ["N", 0.1667, 0.6667, 0.122], ["N", 0.3333, 1.0, 0.122], ["N", 0.1667, 0.1667, 0.122], ["N", 0.3333, 0.5, 0.122], ["N", 0.5, 0.8333, 0.122], ["N", 0.5, 0.3333, 0.122], ["N", 0.6667, 0.6667, 0.122], ["N", 0.8333, 1.0, 0.122], ["N", 0.6667, 0.1667, 0.122], ["N", 0.8333, 0.5, 0.122], ["N", 0.0, 0.8333, 0.122], ["N", 1.0, 0.3333, 0.122], ["Ga", 0.1667, 0.6667, 0.1629], ["Ga", 0.3333, 1.0, 0.1629], ["Ga", 0.1667, 0.1667, 0.1629], ["Ga", 0.3333, 0.5, 0.1629], ["Ga", 0.5, 0.8333, 0.1629], ["Ga", 0.5, 0.3333, 0.1629], ["Ga", 0.6667, 0.6667, 0.1629], ["Ga", 0.8333, 1.0, 0.1629], ["Ga", 0.6667, 0.1667, 0.1629], ["Ga", 0.8333, 0.5, 0.1629], ["Ga", 0.0, 0.8333, 0.1629], ["Ga", 1.0, 0.3333, 0.1629], ["N", 0.0, 0.5, 0.1763], ["N", 0.1667, 0.8333, 0.1763], ["N", 0.0, 0.0, 0.1763], ["N", 0.1667, 0.3333, 0.1763], ["N", 0.3333, 0.6667, 0.1763], ["N", 0.3333, 0.1667, 0.1763], ["N", 0.5, 0.5, 0.1763], ["N", 0.6667, 0.8333, 0.1763], ["N", 0.5, 0.0, 0.1763], ["N", 0.6667, 0.3333, 0.1763], ["N", 0.8333, 0.6667, 0.1763], ["N", 0.8333, 0.1667, 0.1763], ["Ga", 0.0, 0.5, 0.2172], ["Ga", 0.1667, 0.8333, 0.2172], ["Ga", 0.0, 0.0, 0.2172], ["Ga", 0.1667, 0.3333, 0.2172], ["Ga", 0.3333, 0.6667, 0.2172], ["Ga", 0.3333, 0.1667, 0.2172], ["Ga", 0.5, 0.5, 0.2172], ["Ga", 0.6667, 0.8333, 0.2172], ["Ga", 0.5, 0.0, 0.2172], ["Ga", 0.6667, 0.3333, 0.2172], ["Ga", 0.8333, 0.6667, 0.2172], ["Ga", 0.8333, 0.1667, 0.2172], ["N", 0.1667, 0.6667, 0.2306], ["N", 0.3333, 1.0, 0.2306], ["N", 0.1667, 0.1667, 0.2306], ["N", 0.3333, 0.5, 0.2306], ["N", 0.5, 0.8333, 0.2306], ["N", 0.5, 0.3333, 0.2306], ["N", 0.6667, 0.6667, 0.2306], ["N", 0.8333, 1.0, 0.2306], ["N", 0.6667, 0.1667, 0.2306], ["N", 0.8333, 0.5, 0.2306], ["N", 0.0, 0.8333, 0.2306], ["N", 1.0, 0.3333, 0.2306], ["H", 0.3333, 1.0, 0.252], ["H", 0.1667, 0.1667, 0.252], ["H", 0.3333, 0.5, 0.252], ["H", 0.5, 0.8333, 0.252], ["H", 0.6667, 0.6667, 0.252], ["H", 0.6667, 0.1667, 0.252], ["H", 0.8333, 0.5, 0.252], ["H", 0.0, 0.8333, 0.252], ["H", 1.0, 0.3333, 0.252], ["O", 0.9647, 0.1576, 0.6669], ["O", 0.5949, 0.441, 0.8043], ["Ti", 0.5472, 0.4143, 0.6555], ["O", 0.5926, 0.0189, 0.8998], ["Ti", 0.1398, 0.0259, 0.8998], ["O", 0.7819, 0.8463, 0.6671], ["O", 0.2562, 0.5108, 0.898], ["Ta", 0.7959, 0.8103, 0.8478], ["O", 0.4994, 0.0244, 0.6251], ["O", 0.8903, 0.2002, 0.8767], ["Ti", 0.8253, 0.8117, 0.9367], ["N", 0.6032, 0.2209, 0.7914], ["O", 0.9666, 0.9042, 0.827], ["O", 0.8679, 0.848, 0.7687], ["Ti", 0.8926, 0.1103, 0.7378], ["O", 0.8717, 0.3641, 0.6721], ["O", 0.5168, 0.5601, 0.8762], ["O", 0.851, 0.6711, 0.628], ["N", 0.9921, 0.5244, 0.9584], ["Ta", 0.7682, 0.7509, 0.7363], ["Ta", 0.0958, 0.3286, 0.8823], ["O", 0.5876, 0.7136, 0.7275], ["O", 0.6383, 0.8345, 0.8681], ["O", 0.5211, 0.489, 0.9638], ["Ti", 0.1708, 0.8249, 0.6573], ["O", 0.1649, 0.0099, 0.8627], ["Ta", 0.5209, 0.2636, 0.8234], ["O", 0.5369, 0.9803, 0.9628], ["O", 0.8705, 0.7302, 0.708], ["Ti", 0.5762, 0.1659, 0.6528], ["O", 0.3705, 0.7925, 0.8707], ["O", 0.1686, 0.8385, 0.9643], ["O", 0.9056, 0.343, 0.7956], ["O", 0.1412, 0.3218, 0.6234], ["Ti", 0.4627, 0.841, 0.6487], ["O", 0.5149, 0.3675, 0.9105], ["O", 0.1532, 0.6798, 0.9188], ["Ti", 0.512, 0.3408, 0.9478], ["O", 0.7793, 0.6434, 0.8588], ["N", 0.7982, 0.9899, 0.9241], ["Ti", 0.8457, 0.4833, 0.6489], ["O", 0.7227, 0.8485, 0.8153], ["O", 0.9888, 0.4742, 0.624], ["O", 0.0119, 0.861, 0.919], ["Ti", 0.1646, 0.5398, 0.9359], ["O", 0.0996, 0.0698, 0.7893], ["Ta", 0.4399, 0.6671, 0.8856], ["O", 0.6777, 0.8182, 0.9631], ["O", 0.4521, 0.2208, 0.6597], ["Ti", 0.7776, 0.285, 0.712], ["O", 0.8404, 0.1785, 0.6242], ["Ti", 0.6066, 0.3974, 0.7679], ["O", 0.493, 0.4836, 0.6853], ["Ta", 0.4247, 0.9788, 0.8806], ["O", 0.2887, 0.6237, 0.9629], ["O", 0.189, 0.2619, 0.8581], ["O", 0.4764, 0.0878, 0.8495], ["Ti", 0.0071, 0.1765, 0.9423], ["O", 0.4218, 0.3196, 0.7587], ["O", 0.697, 0.5727, 0.7535], ["Ta", 0.1489, 0.3203, 0.7031], ["O", 0.6799, 0.3399, 0.9606], ["N", 0.1972, 0.3683, 0.793], ["O", 0.8989, 0.9527, 0.8752], ["Ti", 0.0462, 0.7274, 0.9409], ["N", 0.6781, 0.3397, 0.6306], ["O", 0.3489, 0.8852, 0.6693], ["O", 0.2471, 0.1258, 0.6235], ["O", 0.9599, 0.0111, 0.6243], ["Ti", 0.4568, 0.6051, 0.7015], ["O", 0.6275, 0.2167, 0.6927], ["Ta", 0.2342, 0.2476, 0.7733], ["O", 0.1419, 0.4373, 0.6743], ["O", 0.1428, 0.3267, 0.9613], ["O", 0.3658, 0.1893, 0.9622], ["O", 0.9597, 0.2781, 0.7155], ["O", 0.7301, 0.1337, 0.7367], ["O", 0.3115, 0.0151, 0.904], ["O", 0.2111, 0.2238, 0.6813], ["Ta", 0.1446, 0.1114, 0.8325], ["O", 0.01, 0.6593, 0.6676], ["Ta", 0.6681, 0.4939, 0.8877], ["O", 0.7526, 0.3639, 0.7464], ["Ta", 0.7893, 0.0028, 0.6482], ["N", 0.0702, 0.9212, 0.6659], ["O", 0.1686, 0.8191, 0.6215], ["Ti", 0.8511, 0.3736, 0.9391], ["N", 0.3289, 0.2034, 0.8155], ["O", 0.7954, 0.4564, 0.9092], ["O", 0.7364, 0.5317, 0.671], ["O", 0.0825, 0.4209, 0.8496], ["Ta", 0.0101, 0.3346, 0.6459], ["Ta", 0.8852, 0.7511, 0.6673], ["O", 0.9789, 0.1437, 0.8244], ["O", 0.4643, 0.7232, 0.6757], ["Ti", 0.61, 0.9085, 0.9405], ["Ti", 0.7541, 0.2338, 0.7732], ["O", 0.9869, 0.0255, 0.9624], ["O", 0.8377, 0.9526, 0.7219], ["N", 0.1049, 0.1735, 0.9088], ["O", 0.6148, 0.365, 0.8582], ["O", 0.8715, 0.7092, 0.9618], ["O", 0.2923, 0.4757, 0.7205], ["O", 0.354, 0.7121, 0.6241], ["O", 0.4931, 0.7462, 0.9198], ["O", 0.8509, 0.2144, 0.9597], ["Ti", 0.0418, 0.3303, 0.8147], ["Ti", 0.8866, 0.9689, 0.7957], ["O", 0.6502, 0.024, 0.6655], ["O", 0.0067, 0.3615, 0.9183], ["O", 0.6503, 0.8766, 0.6225], ["O", 0.7304, 0.6787, 0.9132], ["Ti", 0.1227, 0.0986, 0.6494], ["Ta", 0.7706, 0.0159, 0.8866], ["O", 0.847, 0.0927, 0.776], ["O", 0.5018, 0.4796, 0.6262], ["O", 0.1116, 0.2019, 0.7401]]}, "structure_after_r2scan": {"lattice_angstrom": [[9.567, 5.524, 0.0], [-9.567, 5.524, 0.0], [0.0, 0.0, 47.82]], "sites_fractional": [["Ga", 0.9992, 0.4979, 0.5853], ["Ga", 0.1662, 0.8322, 0.5845], ["Ga", 0.9961, 0.0005, 0.5862], ["Ga", 0.1666, 0.3324, 0.5844], ["Ga", 0.3338, 0.6698, 0.587], ["Ga", 0.3233, 0.1605, 0.5874], ["Ga", 0.4991, 0.4963, 0.588], ["Ga", 0.662, 0.8337, 0.585], ["Ga", 0.4986, 0.0014, 0.5867], ["Ga", 0.6654, 0.3316, 0.5895], ["Ga", 0.8354, 0.6693, 0.5891], ["Ga", 0.8322, 0.166, 0.5852], ["N", 0.165, 0.6628, 0.5726], ["N", 0.3329, 0.0008, 0.5729], ["N", 0.1623, 0.165, 0.5721], ["N", 0.3355, 0.5019, 0.5741], ["N", 0.4973, 0.8355, 0.5722], ["N", 0.4962, 0.3271, 0.5747], ["N", 0.6663, 0.6658, 0.5748], ["N", 0.8302, 0.9991, 0.5722], ["N", 0.6664, 0.1684, 0.5736], ["N", 0.8311, 0.5003, 0.5745], ["N", 0.9983, 0.8342, 0.5735], ["N", 0.9989, 0.3323, 0.5721], ["Ga", 0.1668, 0.6658, 0.5322], ["Ga", 0.334, 0.0009, 0.5324], ["Ga", 0.1662, 0.1661, 0.532], ["Ga", 0.3344, 0.501, 0.5329], ["Ga", 0.4995, 0.834, 0.5321], ["Ga", 0.4996, 0.332, 0.5334], ["Ga", 0.667, 0.6663, 0.5332], ["Ga", 0.8332, 0.0001, 0.532], ["Ga", 0.6664, 0.1673, 0.5328], ["Ga", 0.8323, 0.4999, 0.5333], ["Ga", 0.9991, 0.8332, 0.5327], ["Ga", 0.9998, 0.3332, 0.5318], ["N", 0.0, 0.5, 0.519], ["N", 0.1667, 0.8333, 0.519], ["N", 0.0, 0.0, 0.519], ["N", 0.1667, 0.3333, 0.519], ["N", 0.3333, 0.6667, 0.519], ["N", 0.3333, 0.1667, 0.519], ["N", 0.5, 0.5, 0.519], ["N", 0.6667, 0.8333, 0.519], ["N", 0.5, 0.0, 0.519], ["N", 0.6667, 0.3333, 0.519], ["N", 0.8333, 0.6667, 0.519], ["N", 0.8333, 0.1667, 0.519], ["Ga", 0.0, 0.5, 0.4781], ["Ga", 0.1667, 0.8333, 0.4781], ["Ga", 0.0, 0.0, 0.4781], ["Ga", 0.1667, 0.3333, 0.4781], ["Ga", 0.3333, 0.6667, 0.4781], ["Ga", 0.3333, 0.1667, 0.4781], ["Ga", 0.5, 0.5, 0.4781], ["Ga", 0.6667, 0.8333, 0.4781], ["Ga", 0.5, 0.0, 0.4781], ["Ga", 0.6667, 0.3333, 0.4781], ["Ga", 0.8333, 0.6667, 0.4781], ["Ga", 0.8333, 0.1667, 0.4781], ["N", 0.1667, 0.6667, 0.4647], ["N", 0.3333, 1.0, 0.4647], ["N", 0.1667, 0.1667, 0.4647], ["N", 0.3333, 0.5, 0.4647], ["N", 0.5, 0.8333, 0.4647], ["N", 0.5, 0.3333, 0.4647], ["N", 0.6667, 0.6667, 0.4647], ["N", 0.8333, 1.0, 0.4647], ["N", 0.6667, 0.1667, 0.4647], ["N", 0.8333, 0.5, 0.4647], ["N", 0.0, 0.8333, 0.4647], ["N", 1.0, 0.3333, 0.4647], ["Ga", 0.1667, 0.6667, 0.4238], ["Ga", 0.3333, 1.0, 0.4238], ["Ga", 0.1667, 0.1667, 0.4238], ["Ga", 0.3333, 0.5, 0.4238], ["Ga", 0.5, 0.8333, 0.4238], ["Ga", 0.5, 0.3333, 0.4238], ["Ga", 0.6667, 0.6667, 0.4238], ["Ga", 0.8333, 1.0, 0.4238], ["Ga", 0.6667, 0.1667, 0.4238], ["Ga", 0.8333, 0.5, 0.4238], ["Ga", 0.0, 0.8333, 0.4238], ["Ga", 1.0, 0.3333, 0.4238], ["N", 0.0, 0.5, 0.4104], ["N", 0.1667, 0.8333, 0.4104], ["N", 0.0, 0.0, 0.4104], ["N", 0.1667, 0.3333, 0.4104], ["N", 0.3333, 0.6667, 0.4104], ["N", 0.3333, 0.1667, 0.4104], ["N", 0.5, 0.5, 0.4104], ["N", 0.6667, 0.8333, 0.4104], ["N", 0.5, 0.0, 0.4104], ["N", 0.6667, 0.3333, 0.4104], ["N", 0.8333, 0.6667, 0.4104], ["N", 0.8333, 0.1667, 0.4104], ["Ga", 0.0, 0.5, 0.3695], ["Ga", 0.1667, 0.8333, 0.3695], ["Ga", 0.0, 0.0, 0.3695], ["Ga", 0.1667, 0.3333, 0.3695], ["Ga", 0.3333, 0.6667, 0.3695], ["Ga", 0.3333, 0.1667, 0.3695], ["Ga", 0.5, 0.5, 0.3695], ["Ga", 0.6667, 0.8333, 0.3695], ["Ga", 0.5, 0.0, 0.3695], ["Ga", 0.6667, 0.3333, 0.3695], ["Ga", 0.8333, 0.6667, 0.3695], ["Ga", 0.8333, 0.1667, 0.3695], ["N", 0.1667, 0.6667, 0.3561], ["N", 0.3333, 1.0, 0.3561], ["N", 0.1667, 0.1667, 0.3561], ["N", 0.3333, 0.5, 0.3561], ["N", 0.5, 0.8333, 0.3561], ["N", 0.5, 0.3333, 0.3561], ["N", 0.6667, 0.6667, 0.3561], ["N", 0.8333, 1.0, 0.3561], ["N", 0.6667, 0.1667, 0.3561], ["N", 0.8333, 0.5, 0.3561], ["N", 0.0, 0.8333, 0.3561], ["N", 1.0, 0.3333, 0.3561], ["H", 0.3333, 1.0, 0.3348], ["H", 0.1667, 0.1667, 0.3348], ["H", 0.3333, 0.5, 0.3348], ["H", 0.5, 0.8333, 0.3348], ["H", 0.6667, 0.6667, 0.3348], ["H", 0.6667, 0.1667, 0.3348], ["H", 0.8333, 0.5, 0.3348], ["H", 0.0, 0.8333, 0.3348], ["H", 1.0, 0.3333, 0.3348], ["Ga", 0.0017, 0.5038, 0.999], ["Ga", 0.1694, 0.8359, 0.0022], ["Ga", 0.0015, 0.0044, 0.0004], ["Ga", 0.1678, 0.3354, 0.9992], ["Ga", 0.3295, 0.6621, 0.9997], ["Ga", 0.3362, 0.1678, 0.0001], ["Ga", 0.5031, 0.5005, 0.0011], ["Ga", 0.6682, 0.8314, 0.0021], ["Ga", 0.5035, 0.9979, 0.9997], ["Ga", 0.6701, 0.3342, 0.0009], ["Ga", 0.8374, 0.6707, 0.0003], ["Ga", 0.8348, 0.1731, 0.9988], ["N", 0.1666, 0.667, 0.014], ["N", 0.3389, 0.0018, 0.0131], ["N", 0.1699, 0.1695, 0.0131], ["N", 0.3349, 0.4987, 0.0133], ["N", 0.498, 0.8281, 0.0133], ["N", 0.5037, 0.3333, 0.0142], ["N", 0.6706, 0.6668, 0.0142], ["N", 0.833, 0.0047, 0.0131], ["N", 0.6677, 0.1665, 0.0133], ["N", 0.8354, 0.503, 0.0132], ["N", 0.0026, 0.8388, 0.0139], ["N", 0.0017, 0.3375, 0.0131], ["Ga", 0.1663, 0.6659, 0.0544], ["Ga", 0.3347, 0.0008, 0.0542], ["Ga", 0.1674, 0.1675, 0.054], ["Ga", 0.3332, 0.4995, 0.0541], ["Ga", 0.499, 0.8323, 0.0542], ["Ga", 0.5006, 0.3332, 0.0545], ["Ga", 0.6673, 0.6663, 0.0547], ["Ga", 0.8336, 0.0015, 0.0541], ["Ga", 0.6671, 0.1666, 0.0541], ["Ga", 0.8339, 0.5005, 0.0542], ["Ga", 0.0, 0.8342, 0.0546], ["Ga", 0.0002, 0.3341, 0.0539], ["N", 0.0, 0.5, 0.0677], ["N", 0.1667, 0.8333, 0.0677], ["N", 0.0, 0.0, 0.0677], ["N", 0.1667, 0.3333, 0.0677], ["N", 0.3333, 0.6667, 0.0677], ["N", 0.3333, 0.1667, 0.0677], ["N", 0.5, 0.5, 0.0677], ["N", 0.6667, 0.8333, 0.0677], ["N", 0.5, 0.0, 0.0677], ["N", 0.6667, 0.3333, 0.0677], ["N", 0.8333, 0.6667, 0.0677], ["N", 0.8333, 0.1667, 0.0677], ["Ga", 0.0, 0.5, 0.1086], ["Ga", 0.1667, 0.8333, 0.1086], ["Ga", 0.0, 0.0, 0.1086], ["Ga", 0.1667, 0.3333, 0.1086], ["Ga", 0.3333, 0.6667, 0.1086], ["Ga", 0.3333, 0.1667, 0.1086], ["Ga", 0.5, 0.5, 0.1086], ["Ga", 0.6667, 0.8333, 0.1086], ["Ga", 0.5, 0.0, 0.1086], ["Ga", 0.6667, 0.3333, 0.1086], ["Ga", 0.8333, 0.6667, 0.1086], ["Ga", 0.8333, 0.1667, 0.1086], ["N", 0.1667, 0.6667, 0.122], ["N", 0.3333, 1.0, 0.122], ["N", 0.1667, 0.1667, 0.122], ["N", 0.3333, 0.5, 0.122], ["N", 0.5, 0.8333, 0.122], ["N", 0.5, 0.3333, 0.122], ["N", 0.6667, 0.6667, 0.122], ["N", 0.8333, 1.0, 0.122], ["N", 0.6667, 0.1667, 0.122], ["N", 0.8333, 0.5, 0.122], ["N", 0.0, 0.8333, 0.122], ["N", 1.0, 0.3333, 0.122], ["Ga", 0.1667, 0.6667, 0.1629], ["Ga", 0.3333, 1.0, 0.1629], ["Ga", 0.1667, 0.1667, 0.1629], ["Ga", 0.3333, 0.5, 0.1629], ["Ga", 0.5, 0.8333, 0.1629], ["Ga", 0.5, 0.3333, 0.1629], ["Ga", 0.6667, 0.6667, 0.1629], ["Ga", 0.8333, 1.0, 0.1629], ["Ga", 0.6667, 0.1667, 0.1629], ["Ga", 0.8333, 0.5, 0.1629], ["Ga", 0.0, 0.8333, 0.1629], ["Ga", 1.0, 0.3333, 0.1629], ["N", 0.0, 0.5, 0.1763], ["N", 0.1667, 0.8333, 0.1763], ["N", 0.0, 0.0, 0.1763], ["N", 0.1667, 0.3333, 0.1763], ["N", 0.3333, 0.6667, 0.1763], ["N", 0.3333, 0.1667, 0.1763], ["N", 0.5, 0.5, 0.1763], ["N", 0.6667, 0.8333, 0.1763], ["N", 0.5, 0.0, 0.1763], ["N", 0.6667, 0.3333, 0.1763], ["N", 0.8333, 0.6667, 0.1763], ["N", 0.8333, 0.1667, 0.1763], ["Ga", 0.0, 0.5, 0.2172], ["Ga", 0.1667, 0.8333, 0.2172], ["Ga", 0.0, 0.0, 0.2172], ["Ga", 0.1667, 0.3333, 0.2172], ["Ga", 0.3333, 0.6667, 0.2172], ["Ga", 0.3333, 0.1667, 0.2172], ["Ga", 0.5, 0.5, 0.2172], ["Ga", 0.6667, 0.8333, 0.2172], ["Ga", 0.5, 0.0, 0.2172], ["Ga", 0.6667, 0.3333, 0.2172], ["Ga", 0.8333, 0.6667, 0.2172], ["Ga", 0.8333, 0.1667, 0.2172], ["N", 0.1667, 0.6667, 0.2306], ["N", 0.3333, 1.0, 0.2306], ["N", 0.1667, 0.1667, 0.2306], ["N", 0.3333, 0.5, 0.2306], ["N", 0.5, 0.8333, 0.2306], ["N", 0.5, 0.3333, 0.2306], ["N", 0.6667, 0.6667, 0.2306], ["N", 0.8333, 1.0, 0.2306], ["N", 0.6667, 0.1667, 0.2306], ["N", 0.8333, 0.5, 0.2306], ["N", 0.0, 0.8333, 0.2306], ["N", 1.0, 0.3333, 0.2306], ["H", 0.3333, 1.0, 0.252], ["H", 0.1667, 0.1667, 0.252], ["H", 0.3333, 0.5, 0.252], ["H", 0.5, 0.8333, 0.252], ["H", 0.6667, 0.6667, 0.252], ["H", 0.6667, 0.1667, 0.252], ["H", 0.8333, 0.5, 0.252], ["H", 0.0, 0.8333, 0.252], ["H", 1.0, 0.3333, 0.252], ["O", 0.9716, 0.1465, 0.6666], ["O", 0.5888, 0.4186, 0.8045], ["Ti", 0.5529, 0.4047, 0.6546], ["O", 0.5877, 0.0082, 0.8992], ["Ti", 0.1385, 0.019, 0.901], ["O", 0.7891, 0.8374, 0.6677], ["O", 0.2523, 0.5004, 0.8983], ["Ta", 0.7927, 0.7951, 0.8489], ["O", 0.5066, 0.0172, 0.6253], ["O", 0.8865, 0.1895, 0.8762], ["Ti", 0.8212, 0.8031, 0.9363], ["N", 0.5997, 0.1968, 0.7925], ["O", 0.9656, 0.8894, 0.8284], ["O", 0.8703, 0.8236, 0.7693], ["Ti", 0.8956, 0.0901, 0.7384], ["O", 0.8692, 0.3455, 0.6721], ["O", 0.5132, 0.5481, 0.876], ["O", 0.8544, 0.6698, 0.6276], ["N", 0.9893, 0.5179, 0.9585], ["Ta", 0.7732, 0.7302, 0.7362], ["Ta", 0.0911, 0.3215, 0.8817], ["O", 0.5937, 0.6947, 0.7276], ["O", 0.6343, 0.8215, 0.8681], ["O", 0.5199, 0.486, 0.9635], ["Ti", 0.1769, 0.8112, 0.6574], ["O", 0.1631, 0.0052, 0.8641], ["Ta", 0.5162, 0.2437, 0.8236], ["O", 0.5386, 0.9775, 0.9625], ["O", 0.8756, 0.7136, 0.7075], ["Ti", 0.5842, 0.158, 0.6524], ["O", 0.3641, 0.7779, 0.871], ["O", 0.1678, 0.8303, 0.9638], ["O", 0.9065, 0.3198, 0.794], ["O", 0.1483, 0.321, 0.6229], ["Ti", 0.4687, 0.8288, 0.6497], ["O", 0.5044, 0.3569, 0.9107], ["O", 0.1457, 0.6686, 0.9182], ["Ti", 0.5112, 0.3367, 0.948], ["O", 0.7778, 0.6277, 0.8598], ["N", 0.7942, 0.9813, 0.9242], ["Ti", 0.8494, 0.4687, 0.6499], ["O", 0.7211, 0.8249, 0.8155], ["O", 0.9909, 0.4638, 0.6244], ["O", 0.0061, 0.8514, 0.9189], ["Ti", 0.161, 0.5314, 0.936], ["O", 0.0951, 0.0497, 0.7896], ["Ta", 0.4371, 0.6568, 0.8855], ["O", 0.675, 0.8107, 0.9633], ["O", 0.4596, 0.2125, 0.6592], ["Ti", 0.7747, 0.2609, 0.7125], ["O", 0.8458, 0.169, 0.6243], ["Ti", 0.6073, 0.3771, 0.7682], ["O", 0.4975, 0.4693, 0.6854], ["Ta", 0.416, 0.9631, 0.8812], ["O", 0.2872, 0.6232, 0.9623], ["O", 0.1812, 0.2534, 0.8568], ["O", 0.4668, 0.0707, 0.85], ["Ti", 0.004, 0.1723, 0.9421], ["O", 0.4233, 0.3, 0.7586], ["O", 0.703, 0.5513, 0.7532], ["Ta", 0.1513, 0.3032, 0.7038], ["O", 0.6775, 0.3339, 0.9611], ["N", 0.1943, 0.3433, 0.7937], ["O", 0.8933, 0.9425, 0.8754], ["Ti", 0.0427, 0.719, 0.9408], ["N", 0.6832, 0.3317, 0.63], ["O", 0.3538, 0.8703, 0.67], ["O", 0.2532, 0.1215, 0.6236], ["O", 0.9659, 0.0031, 0.6243], ["Ti", 0.4601, 0.5886, 0.7017], ["O", 0.6251, 0.1978, 0.6935], ["Ta", 0.236, 0.2261, 0.7739], ["O", 0.1426, 0.4215, 0.6753], ["O", 0.1394, 0.328, 0.9608], ["O", 0.3634, 0.1855, 0.9621], ["O", 0.959, 0.2573, 0.7159], ["O", 0.7281, 0.1096, 0.7367], ["O", 0.3064, 0.0018, 0.9054], ["O", 0.2157, 0.2103, 0.6816], ["Ta", 0.1404, 0.0987, 0.8325], ["O", 0.0134, 0.646, 0.6664], ["Ta", 0.6585, 0.4786, 0.8874], ["O", 0.7486, 0.3377, 0.7471], ["Ta", 0.7955, 0.9917, 0.6484], ["N", 0.0779, 0.909, 0.6657], ["O", 0.1784, 0.8164, 0.6215], ["Ti", 0.8476, 0.3661, 0.9392], ["N", 0.3239, 0.1818, 0.8147], ["O", 0.7861, 0.443, 0.9096], ["O", 0.741, 0.5224, 0.6702], ["O", 0.0769, 0.4112, 0.8492], ["Ta", 0.0162, 0.3243, 0.646], ["Ta", 0.8905, 0.741, 0.6665], ["O", 0.9721, 0.1247, 0.8236], ["O", 0.4723, 0.7089, 0.6757], ["Ti", 0.6061, 0.8981, 0.9406], ["Ti", 0.7497, 0.2071, 0.7733], ["O", 0.9887, 0.0252, 0.9623], ["O", 0.8432, 0.9336, 0.7223], ["N", 0.1018, 0.1676, 0.9089], ["O", 0.6061, 0.347, 0.8587], ["O", 0.8699, 0.7024, 0.9618], ["O", 0.2953, 0.4592, 0.7209], ["O", 0.3591, 0.7037, 0.6244], ["O", 0.4895, 0.7345, 0.9199], ["O", 0.8482, 0.2097, 0.9598], ["Ti", 0.0398, 0.3123, 0.8149], ["Ti", 0.8845, 0.9447, 0.7957], ["O", 0.656, 0.0121, 0.6657], ["O", 0.9997, 0.3547, 0.9176], ["O", 0.6564, 0.8666, 0.6227], ["O", 0.7242, 0.6679, 0.9138], ["Ti", 0.1285, 0.0864, 0.6498], ["Ta", 0.7652, 0.0057, 0.8865], ["O", 0.8383, 0.0637, 0.7759], ["O", 0.5077, 0.4724, 0.6257], ["O", 0.113, 0.1825, 0.7404]]}, "definitions": "The barrier for holes is the channel's valence edge less the insulator's, and that for electrons is the insulator's conduction edge less the channel's. By our own rule, the glass's valence edge passes over one filled level for every 20 anions, which in oxides usually puts it 0.2 to 0.7 eV under the highest, and with nitrogen can put it further. Its conduction edge passes over up to as many empty levels that are spread over fewer than ten atoms.", "run_times": ["r²SCAN and HSE06 on the channel's crystal (4 atoms): 11 s on 16 vCPUs (Intel Xeon).", "melt, quench and vibrations of the glass with PET-MAD, 6 runs (102 atoms): 1,533 to 1,703 s each on 4 vCPUs (AMD EPYC).", "r²SCAN relaxation of the glass in the DFT code, 6 runs (102 atoms): 271 to 496 s each on 16 vCPUs (AMD EPYC, Intel Xeon).", "levels of the glass in the DFT code, once with HSE06 and twice with dielectric-dependent PBE0, 6 runs (102 atoms): 257 to 975 s each on 16 vCPUs (AMD EPYC, Intel Xeon).", "melt and quench of the insulator on the channel with PET-MAD, 10 runs (285 atoms): 601 to 1,487 s each on 16 vCPUs (AMD EPYC, Intel Xeon).", "r²SCAN relaxation of the stack in the DFT code, 10 runs (375 atoms): 484 to 1,054 s each on 16 vCPUs (AMD EPYC, Intel Xeon)."]}